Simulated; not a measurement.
{"formula": "SrRh2", "space_group": "P6_3/mmc", "property": "orbital make-up of the electronic states", "method": {"name": "r²SCAN, with Löwdin's projections of the states", "program": "our DFT code", "known_error": "In our tests on 61 crystals, our DFT code and VASP agreed within 0.05 eV on a centre and 1 point on a share nine times in ten, but another choice of orbitals often changes a share by 10 to 60% of itself, and typically moves a centre by 0.1 eV, or by 0.3 for an early metal's d and 0.7 for a metal's p."}, "notes": ["Our DFT code projects the states on free atoms' orbitals, made orthogonal by Löwdin's method, and our own script averages over energy, so counts and shares are approximate.", "A shell's centre is the mean energy of the middle 80% of its filled states, over all its element's atoms, and its marks are the means around their 10% and 90% points. Its count includes its share of the bonds, so a formally empty shell has one too.", "Energies are from the Fermi level, and states are counted down to −12 eV. A shell may have gaps between its marks, so its centre is a mean and needn't be a level. Weight in a distant band can pull a mark far out, and the centre too.", "Densities of states are of both spins, and are converged to about 5%, except beside narrow peaks and in dips. Those at the Fermi level are averaged over about 0.1 eV, so beside a steep edge they take in its tail.", "The rest of the states lies in shells that aren't named, such as most elements' outer s, or in no orbital, as between the atoms. Most metals' empty p shells aren't projected on, so their neighbours' counts and shares take in part of that weight.", "The empty d shell of Sr is projected on for the shares, and not for the counts.", "The d shell of Sr is wide enough to take in part of the neighbours' states, so its weight at the Fermi level can be too high."], "structure": {"cell": {"a": 5.416, "c": 8.947}, "sites": [["Sr", "4f", "1/3", "2/3", 0.0679], ["Rh", "2a", 0, 0, 0], ["Rh", "6h", 0.8324, 0.6648, 0.25]], "relaxed_in": "r²SCAN", "starting_structure": "a calculated one from the Alexandria database"}, "values": {"filled_shells": {"Rh 4d": {"electrons_per_atom": 8.5, "centre_eV": -2.1, "lower_mark_eV": -3.7, "upper_mark_eV": -0.5}}, "states_at_the_fermi_level_per_eV_per_atom": 0.72, "mean_states_per_eV_per_atom_in_ranges_from_the_fermi_level": {"−1.5 to 0 eV": 1.45, "−0.3 to 0 eV": 1.09, "0 to 0.3 eV": 0.66, "0 to 1.5 eV": 0.57}, "shares_at_the_fermi_level_percent": {"Rh 4d": 82, "Sr 4d": 9, "the rest": 9}, "states_at_the_fermi_level_per_eV_per_atom_of_its_element": {"Sr 4d": 0.19, "Rh 4d": 0.88}}, "ground_state": {"method": "r²SCAN", "program": "our DFT code", "energy_above_hull_meV_per_atom": 12, "magnetic_order": "none"}, "notes_on_the_results": {"notes": ["Within 1.5 eV of the Fermi level the density of states, per eV and atom and averaged over about 0.1 eV, is highest (1.96) at the lower end of that range. Within 1.5 eV of the Fermi level it is lowest (0.29) at +1.05 eV.", "The remaining notes are on the crystal's structure and ground state.", "The crystal lies 12 meV per atom above another structure of this formula, a measured one (COD 1523824) in space group Fd-3m."]}, "run_times": {"this_property": ["Our DFT code, r²SCAN single point with density of states, 2 runs (12 atoms, 256 k-points, 1,568-point k-mesh for the density of states): 12 to 13 s each on 16 vCPUs (AMD EPYC).", "Of these, the runs added for the analysis of the shells (methods run: r²SCAN) used 3.2 vCPU-minutes.", "Of these, the runs added for the analysis of the Fermi level (methods run: r²SCAN) used 3.5 vCPU-minutes.", "A calculation may also rest on runs that weren't added for it."]}}